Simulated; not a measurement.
{"formula": "Ca2CuWO6", "space_group": "P2_1/c", "property": "magnetic ground state among collinear orders", "method": {"name": "r²SCAN", "program": "dft", "known_error": "On insulators without a U in our tests, it told rightly whether a magnet has a net moment or is an antiferromagnet in 124 of 135, missed measured ordered moments by 0.4 μB on average, and gave an order to 9 of 22 that really have none. Its competing phases and elements may have used any of our builds. Put on one zero, their energies agreed within 0.13 meV per atom in nine of ten, but about one magnetic run in fifty ended in another state."}, "notes": ["The moments are spins alone, and a site's is that within a sphere whose radius is about 0.4 of its atom's shortest bond.", "A label such as O1 counts that element's sites, in the structure's order.", "The values with spin–orbit coupling rest on a further run, with no atom moved and the spins started along c. All the others leave it out."], "caution": "Some of these results are doubtful; see the notes after them.", "values": {"magnetic_order": "antiferromagnetic", "kind_of_order_is_decided_in_this_method": true, "net_moment_μB_per_formula_unit": 0.0, "site_moments_μB": {"Cu": [0.68, -0.68], "O1": [0.03, -0.03], "O2": [0.03, -0.03], "O3": [0.06, -0.06]}, "with_spin_orbit": {"sizes_of_spin_moments_μB": {"Cu": 0.68}}, "without_it_on_the_same_k_points": {"sizes_of_spin_moments_μB": {"Cu": 0.68}}, "list_of_orders": [{"order": "the ground state's order (spins opposed in half of the Cu–Cu pairs at 5.42 Å, all at 5.47 Å, all at 5.70 Å and all at 7.43 Å)", "energy_meV_per_magnetic_atom": -7.7}, {"order": "spins opposed in half of the Cu–Cu pairs at 5.42 Å, none at 5.47 Å, none at 5.70 Å and all at 7.43 Å", "energy_meV_per_magnetic_atom": -7.0}, {"order": "spins opposed in half of the Cu–Cu pairs at 5.42 Å, all at 5.47 Å, none at 5.70 Å and all at 7.43 Å", "energy_meV_per_magnetic_atom": -6.8}, {"order": "spins opposed in half of the Cu–Cu pairs at 5.42 Å, none at 5.47 Å, all at 5.70 Å and all at 7.43 Å", "energy_meV_per_magnetic_atom": -6.4}, {"order": "parallel spins", "energy_meV_per_magnetic_atom": 0}, {"order": "spins opposed in all of the Cu–Cu pairs at 5.42 Å, none at 5.47 Å, none at 5.70 Å and none at 7.43 Å", "energy_meV_per_magnetic_atom": 0.8}]}, "structure": {"cell": {"a": 5.468, "b": 5.699, "c": 9.223, "beta": 126.31}, "sites": [["Ca", "4e", 0.2391, 0.0598, 0.7486], ["Cu", "2a", 0, 0, 0], ["W", "2d", 0.5, 0, 0.5], ["O", "4e", 0.167, 0.1812, 0.4548], ["O", "4e", 0.2721, 0.7181, 0.4499], ["O", "4e", 0.3401, 0.0308, 0.2493]], "relaxed_in": "r²SCAN", "starting_structure": "a calculated one from the Alexandria database"}, "ground_state": {"method": "r²SCAN", "program": "dft", "energy_above_hull_meV_per_atom": 50}, "notes_on_the_results": {"notes": ["By their coarse meshes of k-points, the list's energies can be several meV off.", "In a separate calculation of its elastic constants at 0 K, a strain lowered the structure's energy, so it came out mechanically unstable. These values are for it undistorted.", "Spins are opposed in half of the Cu–Cu pairs at 5.42 Å and in all at 5.47 Å. The spins form (110) layers 1.7 Å apart, two up and two down.", "This is the lowest state found from 11 collinear starts. The list's distances and energies, per Cu, are from rougher runs with fewer k-points, on the structure relaxed from parallel spins. With the full k-points, and relaxed only where that promised a gain, this state lies 7.7 meV per Cu below parallel spins. Relaxing this order promised next to no gain, so its structure is the one to which the parallel start relaxed. In rougher runs, whose k-points may differ, another magnetic order lies only 1.3 meV per Cu above the one that is given, and has a gap in r²SCAN that is about 0.4 eV wider. The list leaves out further states, from −0.3 up.", "Without a U, the gap in r²SCAN of a compound with moments on an open d shell can be several times too narrow."]}}